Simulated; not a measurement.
{"formula": "CsLiSO4", "space_group": "Pnma", "property": "relaxed structure and ground state", "method": {"name": "PBEsol", "program": "dft", "in_general": "The crystal is relaxed with density functional theory in a plane-wave PAW code, using PBEsol, a GGA functional, with spin. DFT starts from a learned potential's guess (PET-MAD or PET-OMat) where that lies near the starting structure, and from the starting structure too where the guess goes far. A few collinear magnetic orders are tried wherever a moment survives, and the relaxation keeps the starting symmetry unless such an order lowers it. All this is at 0 K, for perfectly ordered crystals, without zero-point energy, spin–orbit coupling, a Hubbard U or long-range dispersion forces."}, "structure": {"cell": {"a": 8.667, "b": 5.447, "c": 9.566}, "sites": [["Cs", "4c", 0.007, 0.25, 0.2144], ["Li", "4c", 0.3243, 0.25, 0.9142], ["S", "4c", 0.2139, 0.25, 0.5764], ["O", "4c", 0.0433, 0.25, 0.5812], ["O", "4c", 0.2776, 0.25, 0.7204], ["O", "8d", 0.2294, 0.5277, 0.0012]], "relaxed_in": "PBEsol", "starting_structure": "a measured one from the Crystallography Open Database", "before_relaxation": {"space_group": "Pnma", "cell": {"a": 8.82, "b": 5.456, "c": 9.456}, "sites": [["Cs", "4c", 0.0015, 0.25, 0.2157], ["Li", "4c", 0.331, 0.25, 0.916], ["S", "4c", 0.204, 0.25, 0.5831], ["O", "4c", 0.0412, 0.25, 0.594], ["O", "4c", 0.2632, 0.25, 0.726], ["O", "8d", 0.2391, 0.5325, 0.0101]]}}, "values": {"volume_Å3_per_atom": 16.13, "density_g_per_cm3": 3.47, "formation_energy_eV_per_atom": -1.984, "band_gap_eV": 5.3, "least_direct_gap_eV": 5.3, "magnetic_order": "none"}, "measured": ["Measured at an unlisted temperature: a = 8.820 Å, b = 5.456 Å and c = 9.456 Å (Doklady Akademii Nauk SSSR 247, 1384, 1979; COD 1530212). The relaxed volume is 0.8% smaller. In the measured cell, the relaxed fractional coordinates put every atom within 0.14 Å of its measured place."], "notes_on_the_results": {"notes": ["Relaxed CsLiSO₄: space group Pnma, 28 atoms in the primitive cell, 16.13 Å³ per atom, 3.47 g/cm³", "Neighbours: Cs has 13 O at 3.15 to 3.77 Å and 2 Li at 3.63 Å [2 more O at 3.93 Å]. Li has 4 O (2 at 1.90 and 2 at 1.91 Å) [LiO₄ tetrahedron, angles 104 to 115°]. S has 4 O (2 at 1.48 and 2 at 1.49 Å). O1 has 1 S at 1.48 Å, 1 Li at 1.90 Å and 3 Cs (2 at 3.38 and 1 at 3.52 Å). O2 has 1 S at 1.48 Å, 1 Li at 1.90 Å and 4 Cs (2 at 3.30 and 2 at 3.73 Å). O3 has 1 S at 1.49 Å, 1 Li at 1.91 Å and 2 Cs at 3.15 and 3.19 Å. The shortest Cs–S distance is 3.77 Å.", "DFT ends in this structure both from the starting structure and from a learned potential's guess.", "Formation energy: −1.984 eV per atom, from bcc Cs (space group Im-3m), bcc Li (space group Im-3m), orthorhombic S₈ (space group Fddd) and O₂ molecules.", "Magnetism: no moments survive from a start with parallel spins.", "Band gap (PBEsol): 5.30 eV, direct, at Γ."]}, "run_times": {"this_calculation": ["The learned potential PET-MAD, first guess at the structure, which DFT may not use (28 atoms): 19 s on 4 vCPUs (Intel Xeon).", "PBEsol single point, 3 runs (28 atoms): from 18 s (90 k-points) to 45 s (24 k-points, spin-polarised) on 4 vCPUs (Intel Xeon), summing to 1.7 min.", "PBEsol relaxation, 2 runs (28 atoms): 90 s (16 k-points, 8 steps) and 1.7 min (24 k-points, 10 steps) on 4 vCPUs (Intel Xeon).", "PBEsol single point with band energies (28 atoms, 24 k-points, bands at 35 k-points): 10 s on 16 vCPUs (Intel Xeon).", "PBEsol single point with band energies (28 atoms, 24 k-points, bands at 4 k-points): 7 s on 4 vCPUs (AMD EPYC).", "Together these used 24 vCPU-minutes."]}}